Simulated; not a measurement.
{"property": "migration barrier of a dopant or an impurity", "host": "TiO2", "host_structure": "rutile", "guest": "In", "defect": "interstitial In", "charge": 3, "unpaired_electrons": 0, "choice_of_charge": "A rough first look in r²SCAN tried the charges +3 and +1, and set aside +1, for which it had no lowest form that held its carriers. This one was taken as the only one left. It needn't be the stable one at a given Fermi level.", "definition": "The highest point of the lowest path that was found on which the guest can travel without end in at least one direction, counted from the defect's lowest form (a form is a relaxed local minimum), at a fixed charge and spin. As for diffusion in equilibrium, the path needn't pass through that form, though a guest that starts there has to get out of it first. The guest may take a host atom's site while that atom stays beside it (within 3.3 Å for the lowest form, unless the path has a lower one, and about 4.5 Å on the way, or 0.3 Å more in the larger cell). It leaves out the energy to form the defect, and any trapping at others.", "method": "Plane-wave PAW DFT in our DFT code, on the host's r²SCAN lattice, with the supercell fixed and all atoms free. Forms were relaxed from many starts and joined by climbing-image elastic bands, in r²SCAN at 420 eV, in 72 sites with one mean-value k-point. The search then went on from its low forms and hops in 270 sites with one mean-value k-point. In all it took 108 relaxations and 85 bands in r²SCAN. r²SCAN's barrier is from single points on the deciding structures, at 520 eV with 2×2×2 k-points. HSE06's adds to each of those the change from r²SCAN to HSE06 in the 72-site cell, where both relaxed the forms and the bands. HSE06 had no search of its own. The barrier has no spin polarisation. Single points at 420 eV, with the searches' k-points, then tested the lowest form and the highest saddle against r²SCAN's triplet and, if that lay under 2.5 eV above, against a start with opposite spins. Warnings about magnetism can come from those. A charged cell has a uniform background, and no correction, which would nearly cancel in a barrier. There is no zero-point, thermal, spin–orbit or added dispersion term.", "known_errors": "Against measured barriers of interstitials, r²SCAN missed 13 in covalent semiconductors, mostly silicon, by 0.11 eV on average (at worst 0.75 too low); 5 of H, Li and He in TiO₂, SnO₂ and In₂O₃ by 0.42 eV on average (at worst 1.15 too low); and 10 loosely measured ones, most in nitrides, by 0.43 eV on average (at worst 1.15 too low). HSE06 did about as well. None was of a halogen or in HfO₂, ZrO₂ or Al₂O₃, and a measured barrier can include trapping or be along a harder direction. The search can miss a lower form or path. A second one, with other random starts and twice the effort, moved 3 of 97 barriers by over 0.1 eV. VASP, on the same structures, came within 0.02 eV of 18 r²SCAN barriers of closed-shell defects in hosts with a gap, on average, and 0.11 at worst.", "doubts": ["Some of these results are doubtful; see the notes after them."], "migration_barrier_eV": {"r2SCAN": 1.05, "HSE06": 1.65}, "r2SCAN_barrier_is_for_travel": "in all three dimensions, to within about 0.05 eV", "directions": {"about": "These are r²SCAN's as relaxed, and those by extent count from form A. Directions and planes are in the conventional cell, and stand for their equivalents, which together may span more dimensions than one path does. All but the lowest had a lighter search, and so are upper bounds.", "r2SCAN_barriers_by_extent_of_travel_eV": {"along [0 0 1]": 1.05, "in all three dimensions": 1.08}, "if_it_never_rests_on_a_host_site": {"r2SCAN_barrier_eV": 0.28, "from_a_form_whose_r2SCAN_energy_is_eV": 0.77, "which_is": "In between the sites. Nearest to the guest are 6 O at 1.99 to 2.16 Å."}}, "path": {"about": "Structures and energies here are r²SCAN's as relaxed, before the final single points, and energies count from form A. A letter stands for all of a form's copies by symmetry, and a hop may be taken either way. Up to five of the lowest forms are listed, with those on the path. Other atoms than those named may lie well off their sites.", "forms": {"A": {"r2SCAN_energy_eV": 0.0, "is": "In on a site of Ti, with a displaced Ti atom 3.0 Å from it. Nearest to the guest are 6 O at 2.06 to 2.18 Å."}, "B": {"r2SCAN_energy_eV": 0.2, "is": "In 0.6 Å from a site of Ti, with a displaced Ti atom 2.8 Å from it. Nearest to the guest are 3 O at 2.00 to 2.01 Å and 3 O at 2.27 to 2.36 Å."}, "C": {"r2SCAN_energy_eV": 0.77, "is": "In between the sites. Nearest to the guest are 6 O at 1.99 to 2.16 Å."}, "D": {"r2SCAN_energy_eV": 0.96, "is": "In 0.4 Å from a site of Ti, with a displaced Ti atom 3.3 Å from it. Nearest to the guest are 6 O at 2.01 to 2.23 Å."}}, "hops": [{"hop": 1, "between": ["C", "C"], "largest_moves": "In by 1.5 Å", "r2SCAN_energies_along_it_eV": [0.78, 0.88, 1.05, 0.88, 0.77], "is_the_highest": true}], "a_sequence_of_hops_that_repeats": [1], "at_the_highest_saddle": "Nearest to the guest are 4 O at 2.01 Å.", "r2SCAN_top_of_the_lowest_path_found_that_passes_through_A_as_relaxed_eV": 1.08, "in_HSE06": "Its value is from another path than this one, which comes close in r²SCAN."}, "r2SCAN_as_relaxed_by_sites_in_the_supercell_eV": {"72": 1.08, "270": 1.05, "72, for the larger cell's form and saddle": 1.08}, "structures": {"about": "The cells are the host's r²SCAN ones. The atoms are those within 4.5 Å of the guest, in Å from it, as r²SCAN relaxed them. The saddle needn't lie beside the lowest form.", "space_group": "P4_2/mnm (136)", "conventional_cell_ang": [[4.597, 0.0, 0.0], [0.0, 4.597, 0.0], [0.0, 0.0, 2.953]], "supercell_ang": [[13.791, 0.0, 0.0], [0.0, 13.791, 0.0], [0.0, 0.0, 14.767]], "lowest_form": ["In 0.00 0.00 0.00", "O -0.81 0.93 -1.65", "O -1.38 -1.56 0.03", "O -0.82 0.91 1.69", "O 1.07 -0.99 -1.57", "O 0.95 -1.12 1.61", "O 1.76 1.26 0.20", "Ti 0.08 -0.09 -3.01", "Ti 2.47 -0.08 1.75", "Ti -0.14 -0.12 3.10", "O -3.02 1.31 0.02", "O -1.27 3.13 0.03", "Ti -2.17 2.25 -1.45", "O 3.18 -1.34 0.20", "Ti -2.17 2.26 1.50", "O -1.27 -1.49 -2.92", "O 1.68 1.19 2.88", "Ti -2.16 -2.40 -1.47", "O 1.57 1.31 -2.92", "Ti 2.47 2.13 -1.47", "Ti 2.43 -2.21 -1.44", "O -1.34 -1.50 2.99", "Ti -2.21 -2.47 1.47", "O 1.54 -3.32 -0.05", "Ti 2.52 2.65 1.46", "Ti 2.38 -2.78 1.48", "O -3.56 -0.98 -1.47", "O 1.01 3.57 -1.43", "O -3.58 -0.99 1.52", "O 1.02 3.66 1.51", "O -0.77 -3.79 -1.46", "O -0.76 -3.79 1.51", "O 3.88 0.81 -1.43", "O 4.01 0.94 1.52", "Ti -4.45 -0.10 0.03", "O -3.09 1.36 -2.95"], "highest_saddle": ["In 0.00 0.00 0.00", "O -1.59 1.00 -0.72", "O 1.59 -1.00 -0.72", "O 1.00 1.59 0.72", "O -1.00 -1.59 0.72", "O 0.82 1.39 -2.08", "O -0.82 -1.39 -2.08", "O -1.39 0.82 2.08", "O 1.39 -0.82 2.08", "Ti 0.00 -2.72 -0.77", "Ti 0.00 2.72 -0.77", "Ti 2.72 0.00 0.77", "Ti -2.72 0.00 0.77", "Ti -2.42 0.08 -2.23", "Ti 2.42 -0.08 -2.23", "Ti 0.08 2.42 2.24", "Ti -0.08 -2.42 2.24", "O -3.25 -0.92 -0.78", "O -0.91 3.25 0.78", "O 3.25 0.91 -0.78", "O 0.92 -3.25 0.78", "O -1.39 0.88 -3.67", "O 1.39 -0.88 -3.67", "O 0.88 1.39 3.67", "O -0.88 -1.39 3.67", "O -0.89 3.26 -2.29", "O 0.90 -3.26 -2.29", "O -3.26 -0.90 2.29", "O 3.26 0.89 2.29", "O -1.41 -3.83 -0.75", "O 1.41 3.83 -0.75", "O -3.83 1.41 0.75", "O 3.83 -1.41 0.75", "Ti 0.06 2.16 -3.63", "Ti -0.06 -2.16 -3.63", "Ti -2.16 0.06 3.63", "Ti 2.16 -0.06 3.63"]}, "notes_on_the_results": {"doubts": ["In r²SCAN a form with the displaced host atom further from the guest, or the host further rearranged, lies up to 0.5 eV below the lowest compact form. It isn't the zero of r²SCAN's barrier, which therefore may be too low by that much, or the defect may break up before it travels.", "The two barriers count from different forms, which explains most of their difference. HSE06's is for another path, which passes through a form with a displaced Ti atom 3.5 Å from the guest, and so counts from there. In r²SCAN that form lies 0.54 eV below form A. In the smaller supercell it lies 0.34 eV above it, so HSE06's barrier may be far from converged in the cell's size. In HSE06 the printed path's top is only 0.06 eV higher, and that path's own barrier, from form A, is 1.15 eV."]}, "warnings_in_any_run_including_those_set_aside": {"cutoff_below_recommended": "The cutoff of 420 eV is below the recommended 500 eV.", "changed_orbitals": "An atom's p, d or f electrons moved to other orbitals or atoms between two SCF runs.", "neb_end_point": "The first end point is at least 0.039 eV higher than another geometry on the same side of the energy maximum, so the barrier from this end point is underestimated.", "lost_moment": "An atom or the cell lost its initial magnetic moment.", "no_starting_moments": "The calculation may have missed a lower-energy magnetic state."}, "run_times": ["a first look at one charge, with several r²SCAN relaxations side by side, in our DFT code (73 atoms): 116 s on 16 vCPUs (AMD EPYC).", "a stretch of the search, which is many r²SCAN relaxations and elastic bands, in our DFT code, 3 runs (73 to 271 atoms): 3,861 to 6,657 s each on 16 vCPUs (AMD EPYC).", "r²SCAN single point, in our DFT code, 2 runs (73 atoms): 16 to 18 s each on 16 vCPUs (AMD EPYC).", "r²SCAN single point, at the higher cutoff and on the finer mesh, in our DFT code, 4 runs (271 atoms): 321 to 433 s each on 16 vCPUs (AMD EPYC, Intel Xeon).", "relaxations in r²SCAN and then in HSE06, in our DFT code, 2 runs (73 atoms): 69 to 81 s each on 16 vCPUs (AMD EPYC, Intel Xeon).", "elastic bands in r²SCAN and then in HSE06, with their ends' relaxations, in our DFT code, 2 runs (73 atoms): 301 to 412 s each on 16 vCPUs (AMD EPYC).", "HSE06 single point, in our DFT code (73 atoms): 52 s on 16 vCPUs (AMD EPYC).", "r²SCAN single points that test a closed shell against spin-polarised states, in our DFT code, 3 runs (73 to 271 atoms): 54 to 695 s each on 16 vCPUs (AMD EPYC, Intel Xeon)."]}